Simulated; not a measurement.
{"formula": "CrTi2Se6", "space_group": "C2/m", "property": "one free layer's structure and bands, and the energy to peel it off the crystal", "method": {"name": "r²SCAN+rVV10", "program": "dft", "known_error": "Layers with moments or a Hubbard U are all but untested against measurement, and in our tests of r²SCAN+rVV10 on others its exfoliation energies lay within the wide scatter of measurements for three crystals and 35% under the one measurement for a fourth, and of gapless layers only graphene has been compared, whose work function it put 0.3 eV too low."}, "notes": ["The layer's values leave out spin–orbit coupling.", "The free layer keeps the order of spins that it has within the crystal, and no other was tried.", "r²SCAN can give a metal moments that the real one lacks, so the layer's may be false, and so may the bands that it has with them.", "The shortest contact between the crystal's layers is Se–Se.", "The layer was relaxed with about 14 Å of vacuum between its images, keeping its symmetry, and wasn't tested for distortions or unstable vibrations. Its cell is converged to about 0.3% by its stress, with any steps made between relaxations in fixed cells.", "The space group and the ground state are the bulk crystal's, as are the sizes of the errors in the later notes, though their warnings about the method hold for the layer too.", "The remaining notes are on the crystal's structure and ground state.", "Without a U, r²SCAN+rVV10 can turn an insulating sulfide or selenide with moments into a metal, as r²SCAN did GaV₄S₈ in our tests, though most such metals had no gap in HSE06 either.", "r²SCAN+rVV10 can give a metal moments that are too large, or that the real one lacks, and can choose the wrong order."], "caution": "Some of these results are doubtful; see the notes after them.", "structure": {"free_layer": {"layer_group_in_its_standard_setting": "c2/m11", "cell": {"a": 3.513, "b": 9.127, "gamma": 101.09}, "columns": ["element", "x", "y", "height_Å", "moment_within_its_sphere_μB"], "atoms": [["Cr", 0.0, 0.0, 0.0, 2.68], ["Ti", 0.6626, 0.3251, -0.026, 0.05], ["Ti", 0.3374, 0.6749, 0.026, 0.05], ["Se", 0.8896, 0.7792, -1.547, -0.06], ["Se", 0.222, 0.4439, -1.537, -0.03], ["Se", 0.5525, 0.105, -1.537, -0.09], ["Se", 0.4475, 0.895, 1.537, -0.09], ["Se", 0.778, 0.5561, 1.537, -0.03], ["Se", 0.1104, 0.2208, 1.547, -0.06]], "relaxed_in": "r²SCAN+rVV10"}, "bulk_crystal": {"cell": {"a": 16.072, "b": 3.523, "c": 7.413, "beta": 109.03}, "sites": [["Cr", "2a", 0, 0, 0], ["Ti", "4i", 0.3378, 0, 0.6732], ["Se", "4i", 0.1646, 0, 0.0827], ["Se", "4i", 0.168, 0, 0.5794], ["Se", "4i", 0.5009, 0, 0.7582]], "relaxed_in": "r²SCAN+rVV10", "starting_structure": "a calculated one from the Alexandria database"}}, "values": {"exfoliation_energy_meV_per_Å2": 19.2, "exfoliation_energy_meV_per_atom": 68, "exfoliation_energy_from_a_better_stacking_meV_per_Å2": 21.4, "layer_band_gap_eV": 0.0, "layer_states_at_fermi_level_per_eV_per_atom": 0.16, "layer_work_function_eV": 5.93, "layer_magnetic_order": "ferromagnetic", "layer_net_moment_μB_per_formula_unit": 2.6, "layer_thickness_between_outermost_nuclei_Å": 3.09, "layer_strain_when_freed_percent": -0.3, "layer_spacing_in_the_crystal_Å": 6.27, "shortest_contact_between_layers_Å": 3.75}, "ground_state": {"method": "r²SCAN+rVV10", "program": "dft", "energy_above_hull_meV_per_atom": 19, "magnetic_order": "ferromagnetic", "kind_of_order_is_decided_in_this_method": false}, "notes_on_the_results": {"notes": ["By an estimate from runs of rigid layers, the crystal would gain 2.2 meV/Å² by sliding its layers to another stacking.", "The remaining notes are on the crystal's structure and ground state.", "The magnetic order is undecided, since the lowest states are too close to rank with confidence."]}, "run_times": {"this_property": ["r²SCAN+rVV10 single point, 11 runs (9 atoms, spin-polarised): from 19 s (96 k-points, cell with vacuum) to 77 s (1,056 k-points) on 16 vCPUs (AMD EPYC), summing to 11 min.", "r²SCAN+rVV10 relaxation in a fixed cell, 4 runs (9 atoms, 96 k-points, spin-polarised, cell with vacuum): from 26 s to 35 s (both of those: 4 steps) on 16 vCPUs (AMD EPYC), summing to 2.0 min.", "r²SCAN+rVV10 single point with band energies (9 atoms, 96 k-points, bands at 114 k-points, spin-polarised, cell with vacuum): 33 s on 16 vCPUs (AMD EPYC).", "Together these used 3.6 vCPU-hours."]}}